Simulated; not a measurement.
{"formula": "Ba3Np2O7", "space_group": "I4/mmm", "property": "magnetic ground state among collinear orders", "method": {"name": "r²SCAN", "program": "dft", "known_error": "On compounds of Ce, Yb and the actinides in our tests, it told rightly whether a magnet has a net moment or is an antiferromagnet in 29 of 41, and gave moments to 30 of 43 that have no magnetic order."}, "notes": ["The moments are spins alone, and a site's is that within a sphere whose radius is about 0.4 of its atom's shortest bond.", "The values with spin–orbit coupling rest on a further run, with no atom moved and the spins started along c. All the others leave it out. A small change in an actinide's spin doesn't show that the coupling matters little.", "A partly filled 5f shell has several states in r²SCAN, and a calculation can end in one that is up to 0.1 eV per atom above the lowest, with another gap and another ranking of the magnetic orders.", "The moments on neptunium are the spins alone, without the orbital moment, which opposes the spin and is usually as large or larger. The real moments on neptunium, and their order, may be quite different, or they may vanish.", "r²SCAN puts the filled 5f levels of neptunium too high and the empty ones too low, so the real gap may be much wider than r²SCAN's, as it was by 1.5 to 2 eV in our tests of three dioxides.", "With spin–orbit coupling a gap in r²SCAN is usually too narrow, so it needn't be nearer the real one than the gap without."], "caution": "Some of these results are doubtful; see the notes after them.", "structure": {"cell": {"a": 4.441, "c": 22.263}, "sites": [["Ba", "2a", 0, 0, 0], ["Ba", "4e", 0, 0, 0.1871], ["Np", "4e", 0, 0, 0.4001], ["O", "2b", 0, 0, 0.5], ["O", "4e", 0, 0, 0.3002], ["O", "8g", 0, 0.5, 0.098]], "relaxed_in": "r²SCAN", "starting_structure": "a calculated one from the Alexandria database"}, "values": {"magnetic_order": "antiferromagnetic", "kind_of_order_is_decided_in_this_method": false, "net_moment_μB_per_formula_unit": 0.0, "site_moments_μB": {"Np": [2.57, -2.57]}, "with_spin_orbit": {"sizes_of_spin_moments_μB": {"Np": 2.43}}, "without_it_on_the_same_k_points": {"sizes_of_spin_moments_μB": {"Np": 2.57}}, "list_of_orders_from_another_structure_or_filling": [{"order": "the ground state's order (spins opposed in none of the Np–Np pairs at 4.41 Å, half at 4.43 Å and half at 7.33 Å)", "energy_meV_per_magnetic_atom": -556}, {"order": "spins opposed in all of the Np–Np pairs at 4.41 Å, half at 4.43 Å and half at 7.33 Å", "energy_meV_per_magnetic_atom": -352}, {"order": "spins opposed in none of the Np–Np pairs at 4.41 Å, all at 4.43 Å and half at 7.33 Å", "energy_meV_per_magnetic_atom": -324}, {"order": "spins opposed in all of the Np–Np pairs at 4.41 Å, all at 4.43 Å and half at 7.33 Å", "energy_meV_per_magnetic_atom": -318}, {"order": "parallel spins", "energy_meV_per_magnetic_atom": 0}]}, "ground_state": {"method": "r²SCAN", "program": "dft", "energy_above_hull_meV_per_atom": 24}, "notes_on_the_results": {"notes": ["By their coarse meshes of k-points, the list's energies can be several meV off.", "The magnetic order is undecided, since the states that were compared may fill their orbitals differently. The values are for the one that ends lowest. Spins are opposed in 2/5 of the Np–Np pairs at 4.44 Å and in 3/4 at 6.28 Å. The pairs that O bridges at over 140° are Np–O–Np at 4.44 Å (178 to 180°), 2/5 opposed.", "This is the lowest state found from 13 collinear starts. The list's distances and energies, per Np, are from rougher runs with fewer k-points, on the structure to which parallel spins first relaxed. With the two compared states relaxed and with the full k-points, this state lies 215 meV per Np below parallel spins. The list leaves out further states, from +0.3 up. In the list, the state at 0 is a metal.", "The starting structure's symmetry leaves electrons in a partly filled degenerate level, which this order's lower symmetry splits. Parallel spins weren't found with it split alike, so the difference between the two isn't a coupling of spins alone.", "Spin–orbit coupling, which the search of orders leaves out, splits an f shell's levels by itself, so the real crystal may gain nothing by distorting.", "The list is from before parallel spins gained 358 meV per Np, so its differences hold much of that gain, and aren't couplings of the spins."]}}